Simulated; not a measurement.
{"formula": "Li4Cu3CrO8", "space_group": "R-3m", "property": "effective masses", "method": {"name": "r²SCAN without spin–orbit coupling or phonons, as the bare bands' conductivity masses, averaged over each edge's carriers at 300 K", "program": "The DFT code and BoltzTraP2 26.3.1", "known_error": "We have no test on magnets, whose masses depend strongly on the functional."}, "notes": ["A carrier's mass is the harmonic mean over directions.", "The distance to the next band is the least at one k-point, among the states within 0.1 eV of the edge.", "The moments are held in their order, which a real crystal may have lost at 300 K. Another order, even of nearly the same energy, can halve or double a heavy mass.", "Values are capped at 50 mₑ. A heavier mass is only rough, and the interpolation's noise can make it far too light.", "The calculated cell is nearly 8 copies of a smaller one. That folds the bands, so the next band can be the same one, brought from another wavevector.", "The remaining notes are on the crystal's structure and ground state.", "r²SCAN can choose the wrong magnetic order, or give one to a crystal that really has none."], "caution": "Some of these results are doubtful; see the notes after them.", "structure": {"cell": {"a": 5.79, "c": 14.193}, "sites": [["Li", "3a", 0, 0, 0], ["Li", "9e", 0.5, 0, 0], ["Cu", "9d", 0.5, 0, 0.5], ["Cr", "3b", 0, 0, 0.5], ["O", "6c", 0, 0, 0.2437], ["O", "18h", 0.1639, 0.8361, 0.5755]], "relaxed_in": "r²SCAN", "starting_structure": "a calculated one from the Alexandria database"}, "values": {"electron_mass_mₑ": 1.6, "electron_masses_by_direction_mₑ": {"in the ab plane": 1.1, "along c": 16}, "electron_density_of_states_mass_mₑ": 4.0, "effective_density_of_conduction_states_at_300_K_per_cm3": 2e+20, "distance_to_the_next_conduction_band_of_its_spin_eV": 0.09, "hole_mass_mₑ": 2.9, "hole_masses_by_direction_mₑ": {"in the ab plane": 1.9, "along c": "over 50"}, "hole_density_of_states_mass_mₑ": 12, "effective_density_of_valence_states_at_300_K_per_cm3": 1.1e+21, "distance_to_the_next_valence_band_of_its_spin_eV": 0.01}, "ground_state": {"method": "r²SCAN", "program": "dft", "energy_above_hull_meV_per_atom": 53, "magnetic_order": "antiferromagnetic"}, "notes_on_the_results": {"notes": ["Holes: 1.93 mₑ in the ab plane and 140 along c, with a harmonic mean of 2.88. Their density-of-states mass, with all bands and valleys, is 12.3 mₑ. At the edge's own wavevector, the next band of its spin lies 0.03 eV lower. Among the states within 0.1 eV of the edge, that vertical distance falls to about 0.01 eV.", "The gap of these bands, 0.32 eV, is well under HSE06's, 1.62, but HSE06 can overstate the gaps of such compounds, so either may be the nearer.", "The real crystal may be a metal, without these band edges.", "The remaining notes are on the crystal's structure and ground state.", "Without a U, the gap in r²SCAN of a compound with moments on an open d shell can be several times too narrow."]}, "run_times": {"this_property": ["r²SCAN single point with band energies, 6 runs (32 atoms, 200 k-points, spin-polarised): from 33 s (bands at 28 k-points) to 2.3 min (bands at 259 k-points) on 16 vCPUs, summing to 9.1 min.", "BoltzTraP2, band interpolation and Boltzmann transport (32 atoms, 18 bands, 671 irreducible k-points): 28 s on 4 vCPUs (AMD EPYC).", "Together these used 2.5 vCPU-hours."]}}